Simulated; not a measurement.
{"formula": "Nb3Mo3AlSn", "space_group": "R3", "property": "optical response and colour of a metal", "method": {"name": "r²SCAN", "program": "dft", "known_error": "In our tests on 21 metals, its reflectance near 633 nm missed the measured one by 4 percentage points in the median, but by 19 to 28 in copper, TiN and AuAl₂, and in an earlier test by 38 in VN."}, "notes": ["The spectrum is that of independent particles, without local fields or spin–orbit coupling. The free electrons' damping isn't calculated, but taken as 0.1 eV. The transitions between bands are smeared by 0.1 eV, and their lifetimes, which would smooth peaks and dips, are left out.", "A reflectance is a flat surface's at normal incidence, and the colour is that of its mirror reflection in daylight. They and ε are means over polarisations. The film is free-standing and has that mean ε, and the sunlight is AM1.5G. The sphere is far smaller than the wavelength, and a value for a range is a mean over photon energy.", "The lowest plasmon is taken as the first energy at which ε₁ rises through zero with an ε₂ under 2, or under 5 if that zero is sharp. The strongest peak of energy loss can lie far higher. Over 8 eV ε₁ often grazes zero, so the plasmon can be many eV wide, and another zero could have counted. Its energy hasn't been tested against measurement."], "structure": {"cell": {"a": 7.261, "c": 8.877}, "sites": [["Nb", "9b", 0.0037, 0.7502, 0], ["Mo", "9b", 0.0845, 0.4145, 0.1617], ["Al", "3a", 0, 0, 0.2491], ["Sn", "3a", 0, 0, 0.746]], "relaxed_in": "r²SCAN", "starting_structure": "a calculated one from the Materials Project"}, "values": {"unscreened_plasma_energy_of_free_electrons_eV": 1.94, "least_unscreened_plasma_energy_over_polarisations_eV": 1.87, "polarisation_of_plasmon_and_onset": "none, as they are those of the mean ε", "lowest_plasmon_eV": 20.19, "interband_onset_eV": null, "reflectance_percent": {"450 nm": 58, "550 nm": 56, "633 nm": 56, "650 nm": 56}, "permittivity_at_633_nm": {"ε1": 4.7, "ε2": 27}, "interband_ε2": {"0.5 eV": 107, "0.75 eV": 71, "1 eV": 58, "1.25 eV": 47, "1.5 eV": 33, "2 eV": 27, "3 eV": 22, "5 eV": 11}, "colour_CIELAB": {"L*": 80, "a*": 1, "b*": -2, "C*": 2}, "sunlight_absorbed_by_an_opaque_piece_percent": 39, "daylight_through_a_10_nm_film_percent": 16, "width_of_hyperbolic_range_eV": 0.0, "absorption_of_a_small_sphere_in_water_um2_per_um3": {"400 to 700 nm": 9.6, "700 to 1350 nm": 3.7}, "mean_interband_ε2_from_800_to_2500_nm": 59}, "ground_state": {"method": "r²SCAN", "program": "dft", "energy_above_hull_meV_per_atom": 32, "magnetic_order": "none"}, "notes_on_the_results": {"notes": ["The free electrons' plasma energy is 1.94 eV (1.9 across c and 2.1 along c). The mean ε₁ first rises through zero at 1.57 eV, but with an ε₂ of 31 that is too damped to count as a plasmon. The lowest zero that is sharp, or has little loss, is the plasmon at 20.19 eV.", "The mean ε₂ of the transitions between bands is already over 1 at 0.3 eV, the lowest energy that is looked at, so no onset is given. A clear window, in which it stays under 1 just above the plasmon, is looked for only where the plasmon lies under 5 eV.", "The absorption of a small sphere of it in water has no strong, clear peak between 0.5 and 5 eV, but rises to 46 μm² per μm³ by 5 eV. The sphere's plasmon needs ε₁ near −3.5 and a small ε₂.", "From 1.50 eV to 1.61 eV, ε₁ is negative for one polarisation and positive for another, and that is the widest of several such stretches. But to count as hyperbolic it has to be larger in size than ε₂ in both, and no such range is 0.05 eV wide. Within that stretch it comes nearest at 1.55 eV, where ε is −1.3 + 33i across c and 1.2 + 30i along c."]}, "run_times": {"this_property": ["r²SCAN single point with independent-particle optics (8 atoms, 432 k-points, 122 bands, k·p interpolation between the k-points): 93 s on 4 vCPUs (AMD EPYC)."]}}